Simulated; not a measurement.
{"formula": "C8H12BiCu2I5N4", "space_group": "P-1", "property": "band gap under pressure", "method": {"name": "r²SCAN+rVV10, from cells of slightly less and more volume with the shape and atoms relaxed, at 0 K", "program": "dft", "known_error": "In our tests of r²SCAN on nine mostly stiff crystals without moments, the gap's dE/d ln V was on average 1.0 eV from the measured one and its dE/dP 7 meV per GPa, though a soft crystal's error per GPa can be many times that."}, "notes": ["The slopes leave out spin–orbit coupling, which can change them.", "The remaining notes are on the crystal's structure and ground state.", "r²SCAN binds monovalent Cu in halides too weakly against divalent Cu and the metal, by 0.3 to 0.5 eV for each Cu atom in our tests against measurement. So it makes the real CuCl, CuBr and CuI unstable, and halides with less Cu too stable.", "r²SCAN+rVV10 puts Cu's and Ag's filled d levels too high, so such a compound's gap is typically 0.6 to 1.1 eV too narrow, and can close.", "With spin–orbit coupling a gap in r²SCAN+rVV10 is usually too narrow, so it needn't be nearer the real one than the gap without."], "caution": "Some of these results are doubtful; see the notes after them.", "values": {"gap_slope_with_pressure_meV_per_GPa": null, "gap_slope_with_log_volume_eV": null, "least_direct_gap_slope_with_log_volume_eV": null, "hydrostatic_bulk_modulus_GPa": null}, "structure": {"cell": {"a": 8.187, "b": 10.737, "c": 12.988, "alpha": 111.68, "beta": 90.55, "gamma": 90.99}, "sites": [["Bi", "2i", 0.1463, 0.3991, 0.3351], ["Cu", "2i", 0.2947, 0.6795, 0.6008], ["Cu", "2i", 0.4907, 0.1751, 0.8086], ["C", "2i", 0.0313, 0.2387, 0.7877], ["C", "2i", 0.1363, 0.7946, 0.1992], ["C", "2i", 0.2266, 0.979, 0.0147], ["C", "2i", 0.2337, 0.0317, 0.4763], ["C", "2i", 0.3181, 0.0449, 0.9547], ["C", "2i", 0.3269, 0.0649, 0.5778], ["C", "2i", 0.3781, 0.6171, 0.9116], ["C", "2i", 0.4057, 0.4763, 0.8821], ["N", "2i", 0.2722, 0.8189, 0.1905], ["N", "2i", 0.3914, 0.0962, 0.9053], ["N", "2i", 0.3985, 0.0941, 0.6605], ["N", "2i", 0.429, 0.3637, 0.859], ["H", "2i", 0.0525, 0.2223, 0.7008], ["H", "2i", 0.0553, 0.3446, 0.8368], ["H", "2i", 0.1145, 0.1775, 0.8141], ["H", "2i", 0.1517, 0.1133, 0.4821], ["H", "2i", 0.1426, 0.0495, 0.0707], ["H", "2i", 0.1577, 0.8935, 0.9562], ["H", "2i", 0.1635, 0.939, 0.461], ["H", "2i", 0.3146, 0.6335, 0.8435], ["H", "2i", 0.3151, 0.0175, 0.4069], ["H", "2i", 0.3097, 0.9445, 0.0642], ["H", "2i", 0.3043, 0.6536, 0.9859], ["H", "2i", 0.4956, 0.6713, 0.9278], ["I", "2i", 0.073, 0.8543, 0.7009], ["I", "2i", 0.105, 0.3775, 0.1021], ["I", "2i", 0.1908, 0.443, 0.5983], ["I", "2i", 0.3345, 0.6616, 0.3986], ["I", "2i", 0.4394, 0.2224, 0.2848]], "relaxed_in": "r²SCAN+rVV10", "starting_structure": "a measured one from the Crystallography Open Database"}, "ground_state": {"method": "r²SCAN+rVV10", "program": "dft", "energy_above_hull_meV_per_atom": 209, "band_gap_eV": 2.25, "band_gap_with_spin_orbit_eV": 1.39, "magnetic_order": "none"}, "notes_on_the_results": {"notes": ["Under pressure the cell's shape doesn't follow smoothly, so the numbers that follow may be far off, and don't count as results. With 2% less and more volume (steps of 0.02 in ln V), and the shape and atoms relaxed, the pressure changes by +0.26 and −0.20 GPa, which is a bulk modulus of 11.6 GPa. Each 1% of volume changes a by 0.20%, b by 0.45% and c by 0.38%, and the angles too. The r²SCAN+rVV10 gap changes by +12 meV when squeezed and by −28 meV when stretched. Those make no single slope. The squeezed side alone gives a dE/d ln V of −0.59 eV and the stretched side −1.39, and neither counts as a result. The least direct gap changes by +22 meV when squeezed and by −33 meV when stretched. Those make no single slope. The squeezed side alone gives a dE/d ln V of −1.10 eV and the stretched side −1.65, and neither counts as a result.", "Its elastic constants didn't settle whether the structure is mechanically stable, and these results are for it with its symmetry kept.", "The remaining notes are on the crystal's structure and ground state.", "Its volume ends 7% smaller than in the measured structure from which it began. The calculation leaves out thermal and zero-point expansion.", "The ground state's band edges weren't searched for again with spin–orbit coupling, so its gap with that may be too wide."]}, "run_times": {"this_property": ["r²SCAN+rVV10 relaxation in a fixed cell, 11 runs (64 atoms, 36 k-points): from 84 s (1 step) to 6.0 min (13 steps) on 16 vCPUs (Intel Xeon), summing to 41 min.", "r²SCAN+rVV10 single point with band energies, 3 runs (64 atoms, 12 k-points, bands at 55 k-points): 63 to 82 s each on 16 vCPUs (Intel Xeon), summing to 3.6 min.", "Together these used 12 vCPU-hours."]}}